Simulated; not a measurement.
{"formula": "La2Si2O7", "space_group": "C2/m", "property": "point defect", "of": {"defect": "Cl on O's site", "site": ["O", "8j", 0.2344, 0.1415, 0.2347]}, "method": {"name": "DD-RSH-CAM supercell at one k-point, with the atoms held where r²SCAN left them after a search in PBEsol, and corrected for its size", "program": "VASP 6.6.1, with our DFT code for the band gap and the permittivities, and pydefect 0.10.1 for the correction", "known_error": "Seventeen donors' levels were 0.19 eV from measured ones on average, but the six deeper than 0.1 eV were 0.4 off and the worst 1.7."}, "notes": ["Only the nearest neighbours are listed, so longer bonds may be left out.", "In our tests on nine oxides of Zn, Cd or main-group metals, DD-RSH-CAM's gap was always wider than the measured one, by 0.7 eV on average. So this gap may be too wide, and levels may lie nearer one edge or both than is given.", "The remaining notes are on the crystal's structure and ground state.", "The gap in r²SCAN is typically 20 to 30% too narrow, by our tests."], "caution": "The crystal's structure or ground state is in some doubt; see the notes after the results.", "values": {"host_band_gap_eV": 8.13, "stable_charges": [1, -1], "transition_levels": [{"charges": "+1/-1", "above_valence_band_eV": 6.12, "below_conduction_band_eV": 2.01}]}, "structure": {"cell": {"a": 7.269, "b": 9.497, "c": 4.771, "beta": 100.81}, "sites": [["La", "4g", 0, 0.3029, 0], ["Si", "4i", 0.2116, 0, 0.4194], ["O", "2c", 0, 0, 0.5], ["O", "4i", 0.3647, 0, 0.7146], ["O", "8j", 0.2344, 0.1415, 0.2347]], "relaxed_in": "r²SCAN", "starting_structure": "a calculated one from the Alexandria database"}, "ground_state": {"method": "r²SCAN", "program": "our DFT code", "energy_above_hull_meV_per_atom": 62, "magnetic_order": "none"}, "notes_on_the_results": {"notes": ["Charges from +1 to −1 were calculated, in a supercell of 66 atoms whose images lie 9.5 Å apart. There, at one mean-value k-point, away from Γ, VASP relaxed 13 defect structures with PBEsol, and then, with r²SCAN, the best at each charge that the defect held. A relaxation stops, often at its first step in the second functional, once it is predicted to gain under 4 meV more in the first or 8 meV in the second, and that gain is counted. One that runs out of steps may have up to 50 meV left. The size correction (after Kumagai and Oba) uses a static permittivity of 9.8 to 11.5 by axis. Of two sites it is on the one that is lowest at a charge of +1, by 0.30 eV in PBEsol. Its other charges were started only there, and on another site its levels may differ.", "VASP then ran DD-RSH-CAM on three of the defect's structures and on the perfect cell, with the atoms held. Those are the states that were stable in r²SCAN or might become so, and the hybrid hasn't tested any other charge. The valence-band top is the perfect cell's highest level, moved by r²SCAN's step from its k-point to the true top, and the gap of 8.1 eV is DD-RSH-CAM's by our DFT code. DD-RSH-CAM's share of exact exchange falls from 100% at short range to 32% at long range, which is the inverse of the crystal's electronic permittivity, and is half way between at 0.3 Å.", "As the Fermi level rises through the gap, the defect's charge goes from +1 to −1. (+1/−1) lies 6.12 eV above the valence-band top and 2.01 eV below the conduction-band bottom. It takes more than one electron at once (negative U), and there the charge 0 lies 0.31 eV higher.", "Counting from the valence-band top, the study from r²SCAN's energies, in HSE06's gap of 6.2 eV, has (+1/−1) at 4.59 eV. That puts (+1/−1) 1.63 eV below HSE06's conduction-band bottom.", "At a charge of +1, it has 1 Si at 2.15 Å and 2 La at 2.86 to 3.01 Å, where O had 1 Si at 1.63 Å and 2 La at 2.41 to 2.46 Å, and lies 0.5 Å off the site. At a charge of −1, it has 3 La at 2.72 to 2.99 Å, 8 O at 2.91 to 3.25 Å and 2 Si at 3.22 to 3.24 Å, where O had 1 Si at 1.63 Å, 2 La at 2.41 to 2.46 Å and 5 O at 2.67 to 3.18 Å, and lies 0.8 Å off the site, and one Si atom has moved 1.2 Å away from the defect's site.", "It didn't settle on every site, so a lower one may have been missed. Much of the conduction-band bottom lies on La, whose 4f levels r²SCAN misplaces, so the defect's levels are less sure than usual.", "The remaining notes are on the crystal's structure and ground state.", "The crystal lies 62 meV per atom above another structure of this formula, in space group P4_1."]}, "run_times": {"this_property": ["Our DFT code, r²SCAN DFPT permittivity and Born charges with their ground state (11 atoms, 75 k-points, further k-points of its own for the field's response): 11 s on 16 vCPUs (AMD EPYC).", "Our DFT code, RPA@r²SCAN dielectric matrix at one q-point with its ground state (11 atoms, 3 k-points, 675 empty bands, 150 eV screening cutoff): 8 s on 16 vCPUs (Intel Xeon).", "Our DFT code, DD-RSH-CAM single point (11 atoms, 36 k-points): 27 s on 16 vCPUs (Intel Xeon).", "Our DFT code, DD-RSH-CAM's screened stand-in single point with band energies (11 atoms, 36 k-points, bands at 3 k-points): 61 s on 16 vCPUs (Intel Xeon).", "Our DFT code, r²SCAN single point (11 atoms, 75 k-points): 8 s on 4 vCPUs (AMD EPYC).", "Our DFT code, HSE06 single point with band energies (11 atoms, 36 k-points, bands at 3 k-points): 42 s on 16 vCPUs (AMD EPYC).", "Our DFT code, r²SCAN single point with band energies (11 atoms, 135 k-points, bands at 4 k-points): 10 s on 4 vCPUs (AMD EPYC).", "Our DFT code, r²SCAN DFPT Γ-point phonons, permittivity and Born charges with their ground state (11 atoms, 75 k-points, further k-points of its own for the field's response): 17 s on 16 vCPUs (AMD EPYC).", "pydefect, finite-size charge corrections, 14 runs: 2 to 3 s each on 4 vCPUs, summing to 32 s.", "Its runs, timed or not, include those on the perfect crystal, and the semilocal search for the defect's structures."]}}